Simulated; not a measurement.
{"formula": "Y5Bi4Se", "space_group": "I4/m", "property": "surface energy and work function", "of": {"face": "(1 0 0)", "terminations": ["YSe, with YBi at 0.96 Å beneath it as cut", "YBi, with Bi at 0.99 Å beneath it as cut"]}, "method": {"name": "r²SCAN+rVV10 on a slab", "program": "dft", "known_error": "In our r²SCAN tests, work functions were 0.2 eV too low on average and up to 0.7 (37 faces of 16 crystals), and five elements' mean surface energies within 21% of measurement; compounds' are untested."}, "notes": ["The surface stress is rough: in our test on one face of a metal, it went from 0.8 to 1.9 N/m with the mesh and the thickness.", "The cut breaks 9.9 Y–Bi (3.09 to 3.14 Å) and 3.3 Y–Se (3.01 Å) bonds per nm², for the two new faces together.", "The slab's two sides differ, so its energy and stress are their means, and any pair of numbers is in the order of the terminations.", "The slab is bare and stoichiometric. A learned potential (PET-OMat) chose its cut and starting positions, from which r²SCAN+rVV10 relaxed it, with its middle held. A reconstruction may have been missed, and no other thickness was tried.", "The values leave out spin–orbit coupling."], "structure": {"cell": {"a": 9.78, "c": 6.205}, "sites": [["Y", "2a", 0, 0, 0], ["Y", "8h", 0.209, 0.4007, 0], ["Bi", "8h", 0.0962, 0.699, 0], ["Se", "2b", 0, 0, 0.5]], "relaxed_in": "r²SCAN+rVV10", "starting_structure": "a calculated one from the Alexandria database", "slab": {"atoms": 30, "thickness_A": 14.7, "surface_cell": {"a": 6.21, "b": 9.78, "gamma": 90.0}}}, "values": {"mean_surface_energy_J_per_m2": 0.89, "work_function_eV": [2.84, 3.77], "mean_tensile_surface_stress_averaged_over_directions_N_per_m": 0.7, "outer_atoms_move_out_from_slab_middle_A": [{"Y": -0.26, "Se": -0.09}, {"Y": -0.18, "Bi": 0.17}]}, "ground_state": {"method": "r²SCAN+rVV10", "program": "dft", "energy_above_hull_meV_per_atom": 9, "magnetic_order": "none"}, "notes_on_the_results": {"notes": ["Another cut of this face gives 0.88 J/m²."]}, "run_times": {"this_property": ["The learned potential PET-OMat, first guess at the structure, which DFT may not use (10 atoms): 8 s on 4 vCPUs (AMD EPYC).", "The learned potential PET-OMat, screening and relaxations of candidate slabs, 3 runs (at most 112 atoms): from 41 s (1 face) to 2.8 min (14 faces) on 16 vCPUs (Intel Xeon), summing to 4.3 min.", "r²SCAN+rVV10 relaxation in a fixed cell, 5 runs (cell with vacuum): from 31 s (20 atoms, 36 k-points, 4 steps) to 1.9 min (60 atoms, 12 k-points, 5 steps) on 16 vCPUs (AMD EPYC), summing to 4.3 min.", "r²SCAN+rVV10 single point, 9 runs: from 31 s (20 atoms, 81 k-points, cell with vacuum) to 2.0 min (60 atoms, 27 k-points, cell with vacuum) on 16 vCPUs, summing to 8.3 min.", "Together these used 4.5 vCPU-hours.", "These runs were for 5 cuts of its faces together."]}}